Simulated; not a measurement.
{"formula": "LaScSn6", "space_group": "P4/mmm", "property": "optical response and colour of a metal", "method": {"name": "r²SCAN", "program": "dft", "known_error": "In our tests on 21 metals, its reflectance near 633 nm missed the measured one by 4 percentage points in the median, but by 19 to 28 in copper, TiN and AuAl₂, and in an earlier test by 38 in VN."}, "notes": ["The spectrum is that of independent particles, without local fields or spin–orbit coupling. The free electrons' damping isn't calculated, but taken as 0.1 eV. The transitions between bands are smeared by 0.1 eV, and their lifetimes, which would smooth peaks and dips, are left out.", "A reflectance is a flat surface's at normal incidence, and the colour is that of its mirror reflection in daylight. They and ε are means over polarisations. The film is free-standing and has that mean ε, and the sunlight is AM1.5G. The sphere is far smaller than the wavelength, and a value for a range is a mean over photon energy.", "r²SCAN misplaces the f levels of La, so the transitions from or to them are unreliable.", "The lowest plasmon is taken as the first energy at which ε₁ rises through zero with an ε₂ under 2, or under 5 if that zero is sharp. The strongest peak of energy loss can lie far higher. Over 8 eV ε₁ often grazes zero, so the plasmon can be many eV wide, and another zero could have counted. Its energy hasn't been tested against measurement.", "The remaining notes are on the crystal's structure and ground state.", "r²SCAN puts grey tin, the reference for Sn, about 0.1 eV per atom too far below white tin, the metal (against the real difference in Mehl et al., arXiv:2010.07168). So a metal's formation energy can be about 0.1 eV too high for each Sn atom, as our fit to measured intermetallics also finds, with a wide scatter. That changes its energy above the hull only where elemental Sn is a competing phase."], "structure": {"cell": {"a": 4.755, "c": 9.193}, "sites": [["La", "1a", 0, 0, 0], ["Sc", "1b", 0, 0, 0.5], ["Sn", "1c", 0.5, 0.5, 0], ["Sn", "1d", 0.5, 0.5, 0.5], ["Sn", "4i", 0, 0.5, 0.265]], "relaxed_in": "r²SCAN", "starting_structure": "a calculated one from the Alexandria database"}, "values": {"unscreened_plasma_energy_of_free_electrons_eV": 6.32, "least_unscreened_plasma_energy_over_polarisations_eV": 6.19, "polarisation_of_plasmon_and_onset": "none, as they are those of the mean ε", "lowest_plasmon_eV": 13.62, "interband_onset_eV": null, "reflectance_percent": {"450 nm": 68, "550 nm": 72, "633 nm": 73, "650 nm": 73}, "permittivity_at_633_nm": {"ε1": -18, "ε2": 26}, "interband_ε2": {"0.5 eV": 107, "0.75 eV": 61, "1 eV": 45, "1.25 eV": 40, "1.5 eV": 34, "2 eV": 24, "3 eV": 13, "5 eV": 6.4}, "plasmonic_quality_−ε1/ε2_at_633_nm": 0.72, "colour_CIELAB": {"L*": 88, "a*": -1, "b*": 3, "C*": 3}, "sunlight_absorbed_by_an_opaque_piece_percent": 25, "daylight_through_a_10_nm_film_percent": 17, "width_of_hyperbolic_range_eV": 0.0, "absorption_of_a_small_sphere_in_water_um2_per_um3": {"400 to 700 nm": 12, "700 to 1350 nm": 2.8}, "mean_interband_ε2_from_800_to_2500_nm": 51}, "ground_state": {"method": "r²SCAN", "program": "dft", "energy_above_hull_meV_per_atom": 69, "magnetic_order": "none"}, "notes_on_the_results": {"notes": ["The free electrons' plasma energy is 6.32 eV (6.4 across c and 6.2 along c). With the transitions between bands, the lowest plasmon lies at 13.62 eV, where the mean ε₁ rises through zero and ε₂, with the free electrons' part, is 0.19.", "The mean ε₂ of the transitions between bands is already over 1 at 0.3 eV, the lowest energy that is looked at, so no onset is given. A clear window, in which it stays under 1 just above the plasmon, is looked for only where the plasmon lies under 5 eV.", "At 633 nm, depending on the polarisation, it reflects 73% across c and 71% along c, a contrast of 2 points.", "The absorption of a small sphere of it in water has no strong, clear peak between 0.5 and 5 eV, but rises to 64 μm² per μm³ by 5 eV. The sphere's plasmon needs ε₁ near −3.5 and a small ε₂."]}, "run_times": {"this_property": ["r²SCAN single point with independent-particle optics (8 atoms, 294 k-points, 147-point k-mesh for the optics, 130 bands, k·p interpolation between the k-points): 80 s on 4 vCPUs (AMD EPYC)."]}}